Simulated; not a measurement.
{"formula": "Cd2Os2O7", "space_group": "Fd-3m", "property": "electronic permittivity and Born charges", "method": {"name": "HSE06 perturbation theory, with the ions held, on the structure from r²SCAN, in its magnetic order and averaged over that order's domains", "program": "dft", "known_error": "In our tests of HSE06 on 15 magnetic insulators, beside four in which it gave no value or didn't finish, the electronic permittivity was typically 6% from the measured one, and no crystal's mean error was much over 10%, except in two compounds of Eu, whose values were 20 and 51% too high, but no tested crystal had a moment on a 4d or 5d metal."}, "notes": ["The indices and the reflectance, at normal incidence, hold well below the gap and above the vibrations, and the polarisability is by Clausius and Mossotti's relation.", "Tensors have x along a and y in the plane of a and b, and a Born tensor is that of the atom at its site's listed position, with a row for each direction of the field. An element's sites are numbered in the structure's order.", "The structure's stability wasn't tested in HSE06.", "The values leave out spin–orbit coupling.", "The remaining notes are on the crystal's structure and ground state.", "With spin–orbit coupling a gap in r²SCAN is usually too narrow, so it needn't be nearer the real one than the gap without.", "The magnetic orders were compared without spin–orbit coupling, which is strong on Os, and can change which is lowest.", "r²SCAN can choose the wrong magnetic order, or give one to a crystal that really has none."], "caution": "Some of these results are doubtful; see the notes after them.", "structure": {"origin_choice": 2, "cell": {"a": 10.196}, "sites": [["Cd", "16c", 0, 0, 0], ["Os", "16d", 0.5, 0.5, 0.5], ["O", "8a", 0.125, 0.125, 0.125], ["O", "48f", 0.4309, 0.125, 0.125]], "relaxed_in": "r²SCAN", "starting_structure": "a calculated one from the Materials Project"}, "values": {"electronic_permittivity": 8.21, "refractive_index": 2.87, "principal_refractive_indices": [2.865, 2.865, 2.865], "birefringence": 0.0, "reflectance_below_the_gap": 0.233, "electronic_polarisability_Å3_per_formula_unit": 22.3, "electronic_permittivity_tensor": [[8.21, 0, 0], [0, 8.21, 0], [0, 0, 8.21]], "born_charges_e": [{"site": "Cd", "mean": 2.55, "tensor": [[2.55, 0.03, 0.03], [0.03, 2.55, 0.03], [0.03, 0.03, 2.55]]}, {"site": "Os", "mean": 7.84, "tensor": [[7.84, 0.51, 0.51], [0.51, 7.84, 0.51], [0.51, 0.51, 7.84]]}, {"site": "O1", "mean": -2.09}, {"site": "O2", "mean": -3.12, "tensor": [[-2.03, 0, 0], [0, -3.66, -2.41], [0, -2.41, -3.66]]}]}, "ground_state": {"method": "r²SCAN", "program": "dft", "energy_above_hull_meV_per_atom": 0, "magnetic_order": "antiferromagnetic"}, "notes_on_the_results": {"notes": ["Where the gap without exact exchange is narrow or closed, as it is here, HSE06's electronic permittivity can be far off.", "The remaining notes are on the crystal's structure and ground state.", "In its magnetic order, a distortion shifts atoms by up to 0.07 Å, which is averaged out in the structure that is given.", "The ground state's band edges weren't searched for again with spin–orbit coupling, so its gap with that may be too wide.", "Without a U, the gap in r²SCAN of a compound with moments on an open d shell can be several times too narrow."]}, "run_times": {"this_property": ["HSE06 single point (44 atoms, 3×3×3 k-mesh, spin-polarised): 3.9 min on 16 vCPUs (Intel Xeon).", "HSE06 DFPT permittivity and Born charges with their ground state (44 atoms, 3×3×3 k-mesh, further k-points of its own for the field's response, spin-polarised): 40 min on 32 vCPUs (Intel Xeon).", "Together these used 23 vCPU-hours."]}}